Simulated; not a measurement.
{"material": "amorphous Sb₅₀Te₅₀", "family": "selector and phase-change alloys", "design": {"base": "Sb", "second": "Te", "second_percent": 50, "third": null, "third_percent": 0, "fourth": null, "fourth_percent": 0}, "nominal_atomic_percent": {"Sb": 50.0, "Te": 50.0}, "method": "One cell of this glass, which learned potentials quenched from the melt and DFT then relaxed. One cell's values scatter about the glass's. The melts were cooled under a load, which was chosen to bring six trial glasses near their measured densities. So fast a quench leaves more disorder than a real glass has, and the composition may really crystallise or unmix. VASP then calculated the cells in r²SCAN+rVV10 at one k-point, without spin. A cell counts as relaxed if no force is over 0.15 eV/Å. A learned potential proposes how the ions follow a strain or a field, and directions in which it slides are pinned. That can leave one cell's modulus a fifth too high. The moduli are Voigt's averages, an upper bound. Neighbours are counted within 0.4 Å of the sum of their covalent radii but not across four-membered rings, and their means are over the atoms. The mean bond length averages each kind of bond's median. The formation energy is from the elements' crystals and molecules, whose runs had their own cutoff and k-meshes, with no correction. The electrons' responses are plain r²SCAN's. The spectrum is of independent electrons on a finer mesh, with the empty bands raised by HSE06's shift. Tauc's line is fitted where α is 100,000 to 400,000 per cm. The index is at 1550 nm, from that spectrum alone. The index leaves out the defects' absorption, below the Tauc gap or under 0.25 eV in r²SCAN. A nearly gapless cell's index can be a fifth from the others'.", "check_against_measurements": {"summary": "Against measurements on chalcogenide films and glasses, this method's mean error, and its root-mean-square error in a change, were: density 3% low and 4% (32 cases, and 1 with no value); Young's modulus 14% low and 20% (32 cases); index 7% high and 11% (18 cases); dielectric constant κ 4% high and 24% (8 cases, and 2 with no value); Tauc gap 22% low and 29% (27 cases). Over amorphous materials of all sorts, they were 1% high and 2% for 50 bond lengths, and 1% high and 13% for 53 coordination numbers. Between like materials the Tauc gap did no better than predicting no change. There were too few cases to judge dielectric constant κ. No formation energy or thermal conductivity was compared.", "properties": {"density": {"bar": "met", "least_change_taken_as_resolved": "10%"}, "Young's modulus": {"bar": "missed, with an error in a change of 20%, against a bar of 13% and 44% for predicting no change", "least_change_taken_as_resolved": "22%"}, "refractive index": {"bar": "missed, with an error in a change of 11%, against a bar of 3.5% and 22% for predicting no change", "least_change_taken_as_resolved": "13%"}, "mean bond length": {"bar": "missed, with an error in a change of 2.7% among films, against a bar of 2% and 22% for predicting no change", "least_change_taken_as_resolved": "4%"}, "mean coordination number": {"bar": "missed, with an error in a change of 13% (15% among films), against a bar of 10% and 69% for predicting no change", "least_change_taken_as_resolved": "17%"}}, "failed": {"Tauc gap, between like materials": "an error in a change of 29%, against a bar of 9% and 24% for predicting no change"}}, "atoms_in_the_cell": {"Sb": 50, "Te": 50}, "density_g_per_cm3": 5.944, "youngs_modulus_gpa": 23.241, "mean_coordination": 2.68, "mean_bond_length_angstrom": 2.905, "formation_energy_ev_per_atom": 0.03, "bulk_modulus_gpa": 18.797, "shear_modulus_gpa": 8.981, "failures": [], "structure_from_the_learned_potential": {"cubic_cell_side_angstrom": 14.915, "positions_angstrom": {"Sb": [[8.002, 11.958, 3.635], [7.208, 7.263, 13.989], [8.062, 8.751, 4.468], [12.541, 12.144, 7.228], [2.197, 4.328, 13.088], [10.277, 3.22, 2.123], [11.101, 6.65, 14.739], [9.664, 13.56, 0.324], [14.167, 3.325, 0.739], [5.829, 2.277, 12.156], [2.308, 9.343, 3.675], [8.614, 3.242, 10.729], [2.171, 12.933, 1.317], [5.313, 2.759, 1.296], [8.469, 14.68, 2.715], [13.455, 5.553, 6.952], [4.685, 6.293, 2.394], [1.144, 5.511, 0.588], [6.777, 8.272, 1.769], [10.667, 6.033, 5.97], [9.029, 14.177, 9.08], [13.438, 9.233, 7.057], [1.571, 13.288, 9.038], [6.948, 9.565, 9.342], [4.554, 1.037, 9.911], [7.396, 14.881, 13.27], [0.809, 5.43, 5.127], [13.486, 13.663, 13.819], [5.387, 10.74, 0.928], [6.559, 4.433, 3.661], [5.681, 4.744, 8.053], [0.048, 9.475, 0.594], [12.951, 4.745, 11.528], [12.981, 0.218, 2.767], [10.501, 6.418, 10.195], [13.069, 0.461, 9.993], [4.541, 6.631, 11.203], [5.691, 1.103, 5.632], [8.613, 10.509, 7.159], [1.916, 7.351, 7.367], [12.917, 2.824, 6.193], [1.472, 0.886, 5.974], [8.001, 10.857, 11.786], [10.694, 14.677, 4.526], [12.231, 10.04, 12.837], [5.303, 0.247, 2.807], [12.346, 12.647, 1.409], [3.636, 12.35, 12.466], [0.443, 6.634, 9.78], [5.084, 11.591, 8.465]], "Te": [[12.376, 5.236, 2.018], [1.997, 7.612, 11.995], [7.477, 13.078, 6.452], [14.644, 2.713, 12.676], [14.899, 11.441, 2.683], [9.762, 8.647, 12.299], [13.814, 8.989, 9.846], [10.507, 8.145, 7.937], [7.631, 6.106, 10.319], [3.738, 14.2, 6.653], [7.546, 6.217, 5.781], [10.804, 8.192, 4.062], [11.183, 11.82, 4.545], [4.566, 7.706, 8.358], [2.716, 10.807, 9.976], [9.903, 0.635, 11.548], [10.36, 11.534, 9.248], [14.636, 13.675, 5.41], [8.409, 10.95, 0.751], [10.885, 12.483, 12.495], [5.875, 13.341, 10.602], [0.654, 0.151, 0.259], [14.882, 7.641, 3.569], [5.623, 9.355, 12.693], [10.74, 3.86, 8.811], [4.161, 3.523, 5.799], [3.584, 1.829, 13.938], [1.349, 10.039, 6.68], [11.87, 9.644, 0.719], [5.005, 13.744, 14.767], [10.641, 4.187, 13.099], [7.088, 2.024, 8.55], [4.271, 7.626, 4.824], [5.078, 11.722, 3.573], [8.5, 5.445, 1.724], [7.863, 2.27, 14.878], [3.506, 4.185, 9.874], [11.343, 0.279, 7.723], [14.564, 2.973, 3.862], [11.765, 0.993, 0.198], [2.476, 0.303, 3.012], [13.615, 6.861, 13.345], [2.985, 8.812, 0.847], [5.057, 5.418, 13.98], [0.444, 11.282, 13.346], [0.401, 1.678, 8.66], [2.146, 14.628, 11.509], [2.659, 4.038, 2.478], [13.887, 12.606, 9.99], [10.231, 3.053, 4.979]]}}, "structure_relaxed_by_dft": {"cubic_cell_side_angstrom": 15.159, "positions_angstrom": {"Sb": [[8.11, 12.161, 3.591], [7.082, 7.226, 14.23], [8.095, 8.886, 4.697], [12.853, 12.438, 7.41], [2.269, 4.41, 13.081], [10.584, 3.553, 2.181], [11.458, 6.672, 15.019], [9.893, 14.093, 0.456], [14.792, 3.575, 0.812], [5.834, 2.209, 12.334], [2.419, 9.707, 3.718], [8.746, 3.145, 10.936], [2.121, 13.236, 1.392], [5.402, 2.786, 1.409], [8.634, 14.953, 2.956], [13.78, 5.908, 6.89], [4.728, 6.58, 2.469], [1.264, 5.87, 0.214], [6.883, 8.405, 1.73], [10.622, 6.135, 6.224], [9.399, 14.311, 9.33], [13.705, 9.531, 7.223], [1.605, 13.366, 9.191], [7.124, 9.568, 9.146], [4.59, 1.138, 9.941], [7.377, 0.014, 13.61], [0.925, 5.528, 5.105], [13.561, 13.77, 14.192], [5.595, 11.244, 0.695], [6.64, 4.601, 3.494], [5.845, 4.623, 8.172], [0.015, 9.715, 0.651], [13.16, 4.595, 11.839], [13.213, 0.055, 3.085], [10.515, 6.432, 10.558], [13.332, 0.59, 10.213], [4.518, 6.773, 11.251], [5.905, 1.008, 5.661], [9.091, 10.581, 7.277], [1.893, 7.468, 7.37], [13.255, 3.043, 6.707], [1.563, 0.789, 5.976], [7.942, 10.719, 11.672], [10.846, 14.874, 4.792], [12.178, 10.069, 13.019], [5.381, 0.197, 2.907], [12.383, 12.861, 1.56], [3.965, 12.525, 12.25], [0.145, 6.537, 9.514], [5.478, 11.844, 8.402]], "Te": [[12.779, 5.432, 2.145], [1.94, 7.454, 11.984], [7.6, 13.058, 6.734], [14.912, 2.645, 12.939], [15.111, 11.667, 2.728], [9.646, 8.644, 12.678], [14.146, 9.078, 9.971], [10.748, 8.172, 8.275], [7.716, 6.022, 10.648], [3.909, 14.45, 6.778], [7.658, 6.439, 5.988], [10.846, 8.208, 4.266], [11.287, 11.979, 5.001], [4.476, 7.575, 8.453], [2.733, 10.961, 10.18], [10.046, 0.498, 11.807], [10.672, 11.684, 9.519], [14.964, 13.765, 5.568], [8.598, 11.512, 0.772], [10.899, 12.536, 12.938], [6.165, 13.559, 10.626], [0.612, 0.061, 0.155], [0.137, 7.883, 3.641], [5.5, 9.461, 12.649], [10.742, 3.917, 9.036], [4.592, 3.557, 5.594], [3.596, 1.859, 14.055], [1.315, 10.237, 6.894], [12.078, 9.493, 0.665], [4.923, 14.05, 14.989], [10.825, 4.074, 13.33], [7.24, 2.011, 8.656], [4.461, 8.027, 4.871], [5.234, 11.913, 3.437], [8.574, 6.055, 1.461], [7.899, 2.329, 0.122], [3.542, 3.974, 9.748], [11.608, 0.33, 7.956], [14.74, 2.991, 4.336], [11.995, 1.456, 0.851], [2.528, 0.408, 3.067], [13.815, 6.905, 13.413], [3.095, 9.405, 0.906], [5.005, 5.319, 14.279], [0.026, 11.505, 13.56], [0.271, 1.815, 8.678], [2.347, 14.841, 11.55], [2.255, 4.047, 2.161], [14.175, 12.97, 10.308], [10.573, 3.0, 4.917]]}}, "run_times": ["melt and quench on a learned NEP in LAMMPS, and an anneal on PET-MAD-S 1.6, 6 runs (100 atoms): 1,160 to 1,489 s each on 4 vCPUs (AMD EPYC).", "r²SCAN+rVV10 relaxation in VASP, 5 runs (100 atoms): 1,075 to 2,016 s each on 16 vCPUs (AMD EPYC, Intel Xeon).", "a step, with no result, 3 runs: 138 to 17,177 s each on 16 vCPUs (AMD EPYC, Intel Xeon).", "r²SCAN+rVV10 elastic constants in VASP, 5 runs (100 atoms): 1,208 to 2,444 s each on 16 vCPUs (AMD EPYC, Intel Xeon).", "HSE06 levels in VASP, 3 runs (100 atoms): 162 to 246 s each on 16 vCPUs (AMD EPYC, Intel Xeon).", "r²SCAN optical spectrum in VASP, 3 runs (100 atoms): 388 to 1,022 s each on 16 vCPUs (AMD EPYC, Intel Xeon)."]}